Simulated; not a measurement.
{"formula": "SrCeO2Br", "space_group": "Cmc2_1", "property": "band gap", "method": {"name": "HSE06, without phonons or spin–orbit coupling", "program": "dft", "known_error": "We have no test on such magnets, and in our tests on 44 magnetic insulators of 3d metals HSE06 missed the measured gap by 0.7 eV on average."}, "notes": ["The least direct gap is taken within one spin.", "Coordinates of k are in the reciprocal axes of the conventional cell.", "The remaining notes are on the crystal's structure and ground state.", "An order of f orbitals can distort a crystal far more here than it really does.", "r²SCAN+U can choose the wrong magnetic order, or give one to a crystal that really has none."], "caution": "The crystal's structure or ground state is in some doubt; see the notes after the results.", "values": {"band_gap_eV": 2.03, "gap_type": "indirect", "valence_top_at": "zone-boundary point k = (0, 1, 0)", "conduction_bottom_at": "Γ", "least_direct_gap_eV": 2.07, "least_direct_gap_at": "Γ", "sizes_of_the_largest_moments_within_atomic_spheres_μB": {"Ce": 0.92}}, "structure": {"cell": {"a": 5.875, "b": 13.129, "c": 5.84}, "sites": [["Sr", "4a", 0, 0.089, 0], ["Ce", "4a", 0, 0.42, 0.0052], ["O", "8b", 0.2369, 0.4999, 0.2491], ["Br", "4a", 0, 0.2489, 0.477]], "relaxed_in": "r²SCAN+U (U = 1 eV on Ce)", "starting_structure": "a calculated one, made by putting other elements into a structure from the Materials Project or the Crystallography Open Database and relaxing it with the learned potential PET-OMat"}, "ground_state": {"method": "r²SCAN+U", "program": "dft", "energy_above_hull_meV_per_atom": 36, "band_gap_eV": 0.79, "magnetic_order": "ferromagnetic", "kind_of_order_is_decided_in_this_method": false}, "notes_on_the_results": {"notes": ["Both edges belong to the majority spin.", "The remaining notes are on the crystal's structure and ground state.", "The crystal's relaxation began in space group Cmcm with 10 atoms in the primitive cell, and didn't keep that symmetry.", "The magnetic order is undecided, since the lowest states are too close to rank with confidence.", "The gap depends on the order: in r²SCAN+U and on the same k-points, another state, with opposed spins and no net moment, has a gap that is 0.06 eV wider."]}, "run_times": {"this_property": ["HSE06 single point with band energies (10 atoms, 36 k-points, bands at 3 k-points, spin-polarised): 7.3 min on 16 vCPUs (Intel Xeon)."]}}